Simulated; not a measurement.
{"formula": "SnGe3Te4", "space_group": "Pmmm", "property": "surface energy and work function", "of": {"face": "(1 0 0)", "terminations": ["SnGeTe2, with Ge2Te2 at 2.13 Å beneath it as cut", "Ge2Te2, with SnGeTe2 at 2.13 Å beneath it as cut"]}, "method": {"name": "r²SCAN+rVV10 on a slab", "program": "dft", "known_error": "In our r²SCAN tests, work functions were 0.2 eV too low on average and up to 0.7 (37 faces of 16 crystals), and five elements' mean surface energies within 21% of measurement; compounds' are untested."}, "notes": ["The surface stress is rough: in our test on one face of a metal, it went from 0.8 to 1.9 N/m with the mesh and the thickness.", "The cut breaks 11.6 Ge–Te (2.95 to 3.04 Å) and 3.9 Sn–Te (3.10 Å) bonds per nm², for the two new faces together.", "The slab's two sides differ, so its energy and stress are their means, and any pair of numbers is in the order of the terminations.", "The slab is bare and stoichiometric. A learned potential (PET-OMat) chose its cut and starting positions, from which r²SCAN+rVV10 relaxed it, with its middle held. A reconstruction may have been missed, and no other thickness was tried.", "The values leave out spin–orbit coupling."], "caution": "Some of these results are doubtful; see the notes after them.", "structure": {"cell": {"a": 4.267, "b": 6.049, "c": 8.554}, "sites": [["Sn", "1a", 0, 0, 0], ["Ge", "1c", 0, 0, 0.5], ["Ge", "2t", 0.5, 0.5, 0.2531], ["Te", "1e", 0, 0.5, 0], ["Te", "1g", 0, 0.5, 0.5], ["Te", "2s", 0.5, 0, 0.2622]], "relaxed_in": "r²SCAN+rVV10", "starting_structure": "a calculated one from the Alexandria database", "slab": {"atoms": 24, "thickness_A": 12.8, "surface_cell": {"a": 6.05, "b": 8.55, "gamma": 90.0}}}, "values": {"mean_surface_energy_J_per_m2": 0.45, "work_function_eV": null, "mean_tensile_surface_stress_averaged_over_directions_N_per_m": 0.4, "outer_atoms_move_out_from_slab_middle_A": [{"Sn": 0.07, "Ge": -0.09, "Te": 0.08}, {"Ge": -0.18, "Te": 0.2}]}, "ground_state": {"method": "r²SCAN+rVV10", "program": "dft", "energy_above_hull_meV_per_atom": 53, "magnetic_order": "none"}, "notes_on_the_results": {"notes": ["The crystal has next to no gap, but the slab has one of 0.35 eV, and its Fermi level is taken at the middle of that. So its levels are unreliable, and aren't given as values.", "Relaxed in a learned potential, the crystal itself gains a little by distorting, which may have lowered this surface energy by up to 0.04 J/m².", "Another cut of this face gives 0.44 J/m².", "The remaining notes are on the crystal's structure and ground state.", "Another structure of this formula, one from Alexandria in space group Pmn2_1, lies 13 meV per atom below the crystal.", "The ground state's bands, in r²SCAN+rVV10, touch or overlap only slightly, and that functional can close a real gap."]}, "run_times": {"this_property": ["The learned potential PET-OMat, first guess at the structure, which DFT may not use (8 atoms): 15 s on 4 vCPUs (Intel Xeon).", "The learned potential PET-OMat, screening and relaxations of candidate slabs, 4 runs (at most 128 atoms): from 26 s (1 face) to 2.3 min (13 faces) on 16 vCPUs, summing to 4.2 min.", "r²SCAN+rVV10 relaxation in a fixed cell, 6 runs (cell with vacuum): from 26 s (16 atoms, 54 k-points, 4 steps) to 51 s (32 atoms, 18 k-points, 5 steps) on 16 vCPUs (AMD EPYC), summing to 4.1 min.", "r²SCAN+rVV10 single point, 10 runs: from 12 s (8 atoms, 1,008 k-points) to 47 s (32 atoms, 63 k-points, cell with vacuum) on 16 vCPUs (AMD EPYC), summing to 4.9 min.", "r²SCAN+rVV10 single point with band energies, 6 runs (cell with vacuum): from 37 s (16 atoms, 117 k-points, bands at 26 k-points) to 61 s (24 atoms, 63 k-points, bands at 16 k-points) on 16 vCPUs (AMD EPYC), summing to 5.0 min.", "Together these used 4.9 vCPU-hours.", "These runs were for 6 cuts of its faces together."]}}